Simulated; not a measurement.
{"formula": "CaMgNp2O8", "space_group": "Cmmm", "property": "Mössbauer parameters", "of": {"nucleus": "237Np"}, "method": {"name": "r²SCAN", "program": "dft", "known_error": "In our tests its isomer shifts missed 6 measured ones by 6 mm/s on average, of a range of 92."}, "notes": ["The parameters are for atoms at rest. They are calculated with harder PAW data than usual. Velocities are for the γ ray of 59.54 keV. They are calculated without the U, on the structure and in the magnetic order that r²SCAN+U gave. The coupling is eQVzz, for the ground level's tabulated quadrupole moment Q of +3886 mb (Stone, IAEA, INDC(NDS)-0833, 2021).", "The isomer shift is against NpAl₂, from the density at the nucleus by a straight line that is fitted to the measured shifts of 6 sites. So few sites, of which only one is in a metal, make the known error itself unsure. The one of Np(VI) was missed by 16 mm/s when it was left out of the fit. We haven't compared this nucleus's calculated couplings with measured ones.", "Spin–orbit coupling is left out, which can move the gradients at and beside Np. In our tests it moved some heavy elements' by next to nothing, and Bi's in Bi₂Se₃ by over half.", "The gradients are those of the magnetic state, whose order, uneven filling of the orbitals or slight distortion can give a site a gradient or an asymmetry that the structure's symmetry forbids.", "The remaining notes are on the crystal's structure and ground state.", "The ground state's moments on neptunium are the spins alone, without the orbital moments that spin–orbit coupling brings. The real moments on neptunium, and their order, may be quite different, or they may vanish.", "With spin–orbit coupling a gap in r²SCAN+U is usually too narrow, so it needn't be nearer the real one than the gap without.", "r²SCAN+U can choose the wrong magnetic order, or give one to a crystal that really has none."], "caution": "The crystal's structure or ground state is in some doubt; see the notes after the results.", "structure": {"cell": {"a": 6.631, "b": 6.987, "c": 6.951}, "sites": [["Ca", "2a", 0, 0, 0], ["Mg", "2d", 0, 0, 0.5], ["Np", "4l", 0, 0.5, 0.2551], ["O", "4i", 0, 0.3221, 0], ["O", "4j", 0, 0.3103, 0.5], ["O", "8o", 0.2109, 0, 0.2672]], "relaxed_in": "r²SCAN+U (U = 1 eV on Np)", "starting_structure": "a calculated one from the Alexandria database"}, "values": {"sites": {"Np": {"isomer_shift_mm_per_s": -56, "quadrupole_coupling_mm_per_s": null}}}, "ground_state": {"method": "r²SCAN+U", "program": "dft", "energy_above_hull_meV_per_atom": 27, "magnetic_order": "antiferromagnetic"}, "notes_on_the_results": {"notes": ["At Np the calculation gives a quadrupole coupling eQVzz of −161.62 mm/s, from Vzz = −82.6 along c and η = 0.27, with Vzz in 10²¹ V/m².", "No quadrupole coupling is given as a value, since the f shell may be partly filled, and this calculation can't be relied on for which of its orbitals are filled.", "No hyperfine field is given, since at Np it usually comes mostly from the 5f electrons' orbital moment, which needs spin–orbit coupling.", "The remaining notes are on the crystal's structure and ground state.", "The electrons with a U may settle in several states, and this is the lowest that a search found in this cell."]}, "run_times": {"this_property": ["r²SCAN single point, 2 runs (24 atoms, spin-polarised): 31 s (36 k-points) and 65 s (120 k-points) on 16 vCPUs (Intel Xeon).", "r²SCAN single point with electric field gradients (24 atoms, 120 k-points, spin-polarised, 800 eV cutoff): 3.1 min on 16 vCPUs (Intel Xeon).", "Together these used 75 vCPU-minutes."]}}